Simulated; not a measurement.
{"formula": "H2O", "space_group": "Cmc2_1", "property": "Bader charges", "method": {"name": "r²SCAN+rVV10, with Bader's analysis of the density", "program": "our DFT code", "known_error": "In our tests on over 100 crystals, our DFT code's and VASP's mean charges of an element differed by 0.01 e in the median, and by about 0.3 e at most, in perchlorates, where our DFT code's match a calculation with all the electrons."}, "notes": ["A Bader charge is not an oxidation state: in a salt it's usually smaller, and in an alloy it also counts how the atoms share the space.", "Our own script averages the atoms' charges, and gives any maximum of the density on a bond between two like atoms of a non-metal or metalloid to those atoms.", "The remaining notes are on the crystal's structure and ground state.", "In a crystal of molecules, the gap in r²SCAN+rVV10 was typically 35 to 45% narrower than by G₀W₀ in our tests."], "values": {"mean_charges_e": {"H": 0.64, "O": -1.28}, "mean_basin_volumes_Å3": {"H": 1.7, "O": 19.5}}, "structure": {"cell": {"a": 4.372, "b": 7.642, "c": 7.105}, "sites": [["H", "4a", 0, 0.037, 0], ["H", "4a", 0, 0.1617, 0.179], ["H", "8b", 0.1812, 0.2354, 0.4629], ["O", "4a", 0, 0.1612, 0.0397], ["O", "4a", 0, 0.1706, 0.4169]], "relaxed_in": "r²SCAN+rVV10", "starting_structure": "a measured one, of the deuterated compound, from the Crystallography Open Database"}, "ground_state": {"method": "r²SCAN+rVV10", "program": "our DFT code", "energy_above_hull_meV_per_atom": 0, "magnetic_order": "none"}, "notes_on_the_results": {"notes": ["The basins leave out 23% of the cell, where the density is under 0.001 electrons per bohr³.", "The remaining notes are on the crystal's structure and ground state.", "Its volume ends 8% smaller than in the measured structure from which it began. The calculation leaves out thermal and zero-point expansion."]}, "run_times": {"this_property": ["Our DFT code, r²SCAN+rVV10 single point with Bader charges (12 atoms, 400 k-points): 15 s on 4 vCPUs (AMD EPYC)."]}}